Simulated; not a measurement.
{"material": "amorphous Hf₅₄La₄₆ oxynitride with 33% N", "nominal_atomic_percent": {"Hf": 21.43, "La": 18.26, "N": 19.9, "O": 40.41}, "how_its_cells_were_made": "The learned potential PET-MAD-S 1.6 cooled 6 melts of about 100 atoms (starting temperature 4300 to 4500 K) at 94 to 99 K/ps, with its pressure corrected to DFT's, to 45% of their starting temperature, and then to 300 K in a few ps. VASP, in r²SCAN+rVV10 without spin, then relaxed each glass's atoms and volume at 0 K. Springs kept the hot anions from pairing. So fast a quench leaves more disorder than a real glass has, and the composition may really crystallise or unmix.", "cell": "Number 6 of 6. One cell's values scatter about the glass's.", "atoms_in_the_cell": {"Hf": 21, "La": 18, "N": 20, "O": 39}, "structure": {"method": "A learned potential's quench, last relaxed in r²SCAN+rVV10 by our DFT code.", "cubic_cell_side_angstrom": 11.588, "positions_angstrom": {"Hf": [[4.08, 4.1, 4.79], [7.26, 3.87, 5.2], [2.03, 6.9, 4.58], [11.09, 7.52, 6.7], [4.86, 2.51, 7.66], [5.17, 7.25, 4.56], [6.1, 5.95, 1.79], [6.96, 8.34, 7.06], [0.97, 10.94, 0.38], [9.18, 7.4, 0.55], [10.87, 10.48, 5.77], [11.38, 8.95, 3.04], [9.49, 8.26, 9.11], [3.76, 7.76, 7.49], [3.37, 2.16, 1.21], [7.21, 11.08, 9.54], [11.02, 11.05, 8.81], [8.9, 10.4, 0.86], [11.49, 4.28, 5.01], [2.2, 5.15, 7.03], [6.43, 8.05, 10.4]], "La": [[6.06, 1.46, 3.28], [10.26, 1.09, 3.22], [10.02, 1.77, 11.04], [1.67, 2.58, 9.72], [8.75, 3.92, 1.85], [10.02, 4.65, 8.25], [1.56, 1.69, 6.29], [7.58, 9.96, 4.11], [0.87, 7.63, 10.45], [4.75, 10.93, 6.48], [3.58, 11.16, 9.84], [9.14, 6.76, 4.05], [8.56, 1.11, 6.8], [6.2, 2.39, 10.9], [3.98, 5.21, 10.71], [0.69, 5.02, 1.66], [3.58, 8.3, 1.2], [2.81, 10.8, 3.4]], "N": [[5.95, 5.18, 3.96], [9.56, 8.78, 2.17], [1.53, 7.28, 6.51], [3.8, 6.1, 5.65], [2.23, 0.52, 1.44], [5.74, 2.68, 5.68], [11.24, 0.46, 7.11], [8.1, 2.69, 3.86], [10.43, 9.24, 10.7], [6.15, 0.9, 8.55], [5.25, 6.97, 0.04], [3.33, 3.5, 6.63], [0.8, 0.41, 10.15], [8.09, 6.19, 1.75], [9.25, 11.36, 5.05], [1.78, 4.82, 4.43], [5.01, 8.58, 6.15], [0.51, 4.03, 7.1], [10.77, 9.35, 7.69], [10.62, 8.5, 4.95]], "O": [[7.88, 0.25, 11.24], [7.68, 9.2, 8.9], [3.33, 9.56, 8.09], [5.6, 9.97, 10.33], [2.81, 0.01, 5.39], [7.2, 7.68, 5.07], [8.3, 6.98, 10.28], [0.32, 10.78, 4.01], [7.14, 10.28, 6.56], [2.24, 3.7, 0.36], [2.33, 6.59, 0.4], [5.4, 11.0, 4.12], [8.75, 7.38, 7.31], [11.52, 2.35, 4.66], [5.23, 1.36, 1.21], [10.93, 6.41, 0.33], [7.66, 8.96, 0.22], [3.8, 2.75, 3.21], [8.29, 3.2, 11.28], [5.18, 3.75, 9.14], [5.55, 7.72, 2.63], [5.47, 4.26, 0.82], [8.47, 3.52, 6.82], [3.33, 1.17, 8.01], [3.69, 1.86, 10.76], [5.6, 7.5, 8.54], [2.82, 6.11, 8.75], [10.31, 5.77, 5.89], [9.14, 0.2, 8.95], [3.31, 8.22, 3.72], [2.27, 9.54, 11.02], [10.44, 4.89, 3.32], [0.65, 7.13, 3.08], [8.12, 11.44, 2.38], [10.95, 6.78, 8.77], [1.35, 9.47, 1.84], [11.11, 3.33, 9.8], [10.67, 11.47, 1.07], [10.71, 2.85, 1.41]]}}, "density": {"method": "The volume that VASP's r²SCAN+rVV10 gave after the learned potential's quench.", "known_error": "It was 4% from the measured density (root mean square) in 45 oxide glasses and dense films.", "g_per_cm3": 7.63}, "thermal_conductivity": {"method": "Calculated by the harmonic theory of Allen and Feldman, in r²SCAN+rVV10 without spin, by our plane-wave PAW DFT code. That relaxed the cell's atoms again at its volume, to 0.003 eV/Å, and found its force constants by perturbation theory, at 500 eV and Γ. They were interpolated to 4×4×4 wavevectors, with the long-ranged forces of the Born charges. A mode's diffusivity sums its couplings to the others by the heat flux, and we gave that sum's delta function a Gaussian's standard deviation of 0.93 meV, which is four spacings of the lower half of the modes. The modes have Bose–Einstein statistics, and the structure is frozen at every temperature. Anharmonicity, the long free paths of sound waves, any electrons' heat and a film's interfaces are left out.", "known_error": "It usually reads low, and it failed its check on films. For about 55 bulk oxide glasses at room temperature, it gave a median 0.8 of the measured value, and 0.65 to 1.1 for eight in ten. About a quarter of those were measured as diffusivities, which we multiplied by our own heat capacities. For 19 oxide and nitride films the median was 0.8 too, but that range was 0.5 to 1.6, and it predicted the changes between one laboratory's films no better than assuming none. In–Zn and In–Ga–Zn oxides read 0.45 to 0.75, and no oxide of Hf or Zr could be checked. Other temperatures are nearly unchecked, and the cold values can be much lower still, as Si₃N₄'s was at 100 K.", "at_300_k_w_per_m_k": 0.692, "along_x_y_and_z_at_300_k_w_per_m_k": [0.718, 0.644, 0.715], "by_temperature_w_per_m_k": {"100 K": 0.385, "150 K": 0.503, "200 K": 0.589, "250 K": 0.65, "300 K": 0.692, "400 K": 0.745, "500 K": 0.773, "600 K": 0.79}}, "dielectric_response": {"method": "Perturbation theory in r²SCAN+rVV10 by our DFT code, on a shifted 2×2×2 mesh, with the ions' part from the harmonic modes at Γ. One soft mode can dominate that part in a cell.", "known_error": "These weren't themselves checked against measurements. In 356 oxide cells both constants were a median 2% above those of a method in VASP, whose static constant erred by about 25% against measured oxides. That one was 1.6 to 1.8 times too high for five of nine films with much La or Zr, and only 0.4 to 0.6 of the four highest measured constants, those of Nb₂O₅, SrTa₂O₆, LaLuO₃ and a bismuth borate.", "electronic_dielectric_constant": 5.01, "static_dielectric_constant": 24.3, "mean_born_charges_e": {"Hf": 4.37, "La": 4.16, "N": -3.17, "O": -2.64}}, "run_times": ["r²SCAN+rVV10 relaxation, perturbation theory with a field and Allen–Feldman sums in our DFT code (98 atoms): 1,152 s on 16 vCPUs (AMD EPYC)."]}